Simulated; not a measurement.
{"formula": "CsBaPaS4", "space_group": "I4mm", "property": "orbital make-up of the electronic states", "method": {"name": "r²SCAN+rVV10, with Löwdin's projections of the states", "program": "our DFT code", "known_error": "In our tests on 61 crystals, our DFT code and VASP agreed within 0.05 eV on a centre and 1 point on a share nine times in ten, but another choice of orbitals often changes a share by 10 to 60% of itself, and typically moves a centre by 0.1 eV, or by 0.3 for an early metal's d and 0.7 for a metal's p."}, "notes": ["Our DFT code projects the states on free atoms' orbitals, made orthogonal by Löwdin's method, and our own script averages over energy, so counts and shares are approximate.", "A shell's centre is the mean energy of the middle 80% of its filled states, over all its element's atoms, and its marks are the means around their 10% and 90% points. Its count includes its share of the bonds, so a formally empty shell has one too.", "Energies are from the valence-band top, and states are counted down to −12 eV, or −17 for Cs 5p, Ba 5p, Pa 6d and S 3p. A shell may have gaps between its marks, so its centre is a mean and needn't be a level. Weight in a distant band can pull a mark far out, and the centre too.", "In reality the 5f states of Pa are much changed by spin–orbit coupling and by correlation, which are left out, so their figures are only a rough guide.", "The shares of the highest filled and the lowest empty state are means over any states that are degenerate with them. Those within 0.3 eV can differ, since a flatter band nearby can outweigh that state.", "The rest of the states lies in shells that aren't named, such as most elements' outer s, or in no orbital, as between the atoms. Most metals' empty p shells aren't projected on, so their neighbours' counts and shares take in part of that weight.", "The empty d shell of Ba is projected on for the shares, and not for the counts.", "The empty d shell of Cs isn't projected on, so the other atoms' shares take in part of that weight.", "The d shells of Ba and Pa are wide enough to take in part of the neighbours' states, so their weight in the filled states can be too high.", "These states are calculated without spin–orbit coupling, which would split Ba 5p and Cs 5p.", "The remaining notes are on the crystal's structure and ground state.", "Few compounds of Pa have been made, so a missing competing phase is likelier than usual.", "The gap in r²SCAN+rVV10 is typically 20 to 30% too narrow, by our tests.", "With spin–orbit coupling a gap in r²SCAN+rVV10 is usually too narrow, so it needn't be nearer the real one than the gap without."], "structure": {"cell": {"a": 5.251, "c": 16.249}, "sites": [["Cs", "2a", 0, 0, 0], ["Ba", "2a", 0, 0, 0.2854], ["Pa", "2a", 0, 0, 0.6406], ["S", "2a", 0, 0, 0.4828], ["S", "2a", 0, 0, 0.7995], ["S", "4b", 0, 0.5, 0.1535]], "relaxed_in": "r²SCAN+rVV10", "starting_structure": "a calculated one from the Alexandria database"}, "values": {"filled_shells": {"Cs 5p": {"electrons_per_atom": 6.0, "centre_eV": -7.22, "lower_mark_eV": -7.3, "upper_mark_eV": -6.8}, "Ba 5p": {"electrons_per_atom": 6.0, "centre_eV": -12.73, "lower_mark_eV": -13.0, "upper_mark_eV": -12.0}, "Pa 6d": {"electrons_per_atom": 2.9, "centre_eV": null, "lower_mark_eV": null, "upper_mark_eV": -1.5}, "Pa 5f": {"electrons_per_atom": 1.7, "centre_eV": -1.24, "lower_mark_eV": -3.4, "upper_mark_eV": -0.6}, "S 3p": {"electrons_per_atom": 4.7, "centre_eV": -1.58, "lower_mark_eV": -3.1, "upper_mark_eV": -0.5}}, "shares_within_0.3_eV_of_the_valence_band_top_percent": {"S 3p": 92, "Ba 5d": 3, "Pa 5f": 2, "Pa 6d": 1, "the rest": 2}, "shares_within_0.3_eV_of_the_conduction_band_bottom_percent": {"Pa 5f": 87, "Pa 6d": 7, "Ba 5d": 2, "S 3p": 2, "the rest": 2}, "shares_of_the_highest_filled_state_percent": {"S 3p": 97, "Ba 5d": 1, "Pa 5f": 1, "the rest": 1}, "shares_of_the_lowest_empty_state_percent": {"Pa 6d": 62, "Pa 5f": 26, "Ba 5d": 9, "the rest": 3}}, "ground_state": {"method": "r²SCAN+rVV10", "program": "our DFT code", "energy_above_hull_meV_per_atom": 32, "magnetic_order": "none"}, "notes_on_the_results": {"notes": ["Part of Pa 6d lies far down, among the s bands, which pull its lower mark down to −11.7 eV, and can pull its centre too, which comes out at −4.37 eV, so neither is given as a value.", "The highest energy at which Cs 5p holds most of the states is −7.10 eV, and the next band begins 3.15 eV above that. The highest energy at which Ba 5p holds most of the states is −12.60 eV, and the next band begins 0.40 eV above that."]}, "run_times": {"this_property": ["Our DFT code, r²SCAN+rVV10 single point with density of states, 2 runs (7 atoms, 5×5×5 k-mesh, 11×11×11 k-mesh for the density of states): 22 to 25 s each on 16 vCPUs (Intel Xeon).", "Of these, the runs added for the analysis of the shells (methods run: r²SCAN+rVV10) used 5.9 vCPU-minutes.", "Of these, the runs added for the analysis of the band edges (methods run: r²SCAN+rVV10) used 6.7 vCPU-minutes.", "A calculation may also rest on runs that weren't added for it."]}}